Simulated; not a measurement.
{"formula": "Ag2BeSiS4", "space_group": "I-4", "property": "point defect", "of": {"defect": "Sr on Ag's site", "site": ["Ag", "2c", 0, 0.5, 0.25]}, "method": {"name": "HSE06 supercell at one k-point, with the atoms held where r²SCAN left them after a search in PBEsol, and corrected for its size", "program": "VASP 6.6.1, with our DFT code for the band gap and the permittivities, and pydefect 0.10.1 for the correction", "known_error": "Twenty donors' levels were 0.13 eV from measured ones on average, but the eight deeper than 0.1 eV were 0.3 off and the worst 1.2."}, "notes": ["Charges from +1 to −1 were calculated, in a supercell of 48 atoms whose images lie 10.1 Å apart. There, at one mean-value k-point, away from Γ, VASP relaxed twelve defect structures with PBEsol, and then, with r²SCAN, the best at each charge that the defect held. A relaxation stops, often at its first step in the second functional, once it is predicted to gain under 4 meV more in the first or 8 meV in the second, and that gain is counted. One that runs out of steps may have up to 50 meV left. The size correction (after Kumagai and Oba) uses a static permittivity of 8.1 to 8.6 by axis. Of two sites it is on the one that is lowest at a charge of +1, by 0.26 eV in PBEsol. Its other charges were started only there, and on another site its levels may differ.", "This Sr has its usual valence at a charge of +1, so at −1 the last electrons may be trapped on the host's atoms beside it. Only the nearest neighbours are listed, so longer bonds may be left out.", "The remaining notes are on the crystal's structure and ground state.", "r²SCAN puts Cu's and Ag's filled d levels too high, so such a compound's gap is typically 0.6 to 1.1 eV too narrow, and can close."], "caution": "Some of these results are doubtful; see the notes after them.", "structure": {"cell": {"a": 5.63, "c": 9.646}, "sites": [["Ag", "2a", 0, 0, 0], ["Ag", "2c", 0, 0.5, 0.25], ["Be", "2b", 0, 0, 0.5], ["Si", "2d", 0, 0.5, 0.75], ["S", "8g", 0.1858, 0.25, 0.6232]], "relaxed_in": "r²SCAN", "starting_structure": "a calculated one from the Alexandria database"}, "values": {"host_band_gap_eV": 3.38, "stable_charges": [1, -1], "transition_levels": [{"charges": "+1/-1", "above_valence_band_eV": 3.0, "below_conduction_band_eV": 0.39}]}, "ground_state": {"method": "r²SCAN", "program": "our DFT code", "energy_above_hull_meV_per_atom": 0, "magnetic_order": "none"}, "notes_on_the_results": {"notes": ["VASP then ran HSE06 on four of the defect's structures and on the perfect cell, with the atoms held. Those are the states that were stable in r²SCAN or might become so, and the hybrid hasn't tested any other charge. The valence-band top is the perfect cell's highest level, moved by r²SCAN's step from its k-point to the true top, and the gap of 3.4 eV is HSE06's by our DFT code.", "As the Fermi level rises through the gap, the defect's charge goes from +1 to −1. (+1/−1) lies 3.00 eV above the valence-band top and 0.39 eV below the conduction-band bottom. It takes more than one electron at once (negative U), and there the charge 0 lies 0.33 eV higher by a hydrogen-like estimate.", "Counting from the valence-band top, the study from r²SCAN's energies, in the same gap, has (+1/−1) at 2.96 eV.", "At a charge of +1, it has 4 S at 2.80 to 2.85 Å, where Ag had 4 S at 2.57 Å. At a charge of −1, it has 4 S at 2.75 to 2.97 Å, 1 Si at 3.12 Å and 1 Be at 3.22 Å, where Ag had 4 S at 2.57 Å, and lies 0.8 Å off the site, and one S atom has moved 1.2 Å away from the defect's site.", "At a charge of −1 at least one starting structure didn't settle, or rearranged the whole cell, and is left out.", "HSE06 often makes so wide a gap too narrow, by a few tenths of an eV or, in the widest, by over 2 eV, so levels may lie further from one edge or both than is given, and one just inside the true gap may be missed."]}, "run_times": {"this_property": ["Our DFT code, r²SCAN single point (8 atoms, 4×4×4 k-mesh): 11 s on 4 vCPUs (AMD EPYC 7R43).", "Our DFT code, HSE06 single point with band energies (8 atoms, 4×4×4 k-mesh, bands at 1 k-point): 13 s on 16 vCPUs (AMD EPYC).", "Our DFT code, r²SCAN single point with band energies (8 atoms, 5×5×5 k-mesh, bands at 4 k-points): 7 s on 4 vCPUs (Intel Xeon 6975P-C).", "Our DFT code, r²SCAN DFPT Γ-point phonons, permittivity and Born charges with their ground state (8 atoms, 5×5×5 k-mesh, further k-points of its own for the field's response): 87 s on 4 vCPUs (Intel Xeon Platinum 8488C).", "pydefect, finite-size charge corrections, 20 runs: 2 to 4 s each on 4 vCPUs, summing to 51 s.", "Its runs, timed or not, include those on the perfect crystal, and the semilocal search for the defect's structures."]}}